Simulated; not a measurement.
{"formula": "Ba3Sn2O7", "space_group": "I4/mmm", "property": "point defect", "of": {"defect": "interstitial O"}, "method": {"name": "HSE06 supercell at one k-point, with the atoms held where r²SCAN left them after a search in PBEsol, and corrected for its size", "program": "VASP 6.6.1, with our DFT code for the band gap and the permittivities, and pydefect 0.10.1 for the correction"}, "notes": ["Charges from +2 to −2 were calculated, in a supercell of 108 atoms whose images lie 12.4 Å apart. There, at one mean-value k-point, away from Γ, VASP relaxed 16 defect structures with PBEsol, and then, with r²SCAN, the best at each charge that the defect held. A relaxation stops, often at its first step in the second functional, once it is predicted to gain under 4 meV more in the first or 8 meV in the second, and that gain is counted. One that runs out of steps may have up to 50 meV left. The size correction (after Kumagai and Oba) uses a static permittivity of 14.0 to 18.8 by axis.", "VASP then ran HSE06 on four of the defect's structures and on the perfect cell, with the atoms held. Those are the states that were stable in r²SCAN or might become so, and the hybrid hasn't tested any other charge. The valence-band top is the perfect cell's highest level, moved by r²SCAN's step from its k-point to the true top, and the gap of 3.5 eV is HSE06's by our DFT code. These values leave out spin–orbit coupling, which hardly changes the ground state's gap.", "Each charge's spin was chosen at a k-point that splits degenerate levels, and in PBEsol unless another came close there, so a higher one may be the true one. Only its likeliest places were calculated, so a lower one may have been missed. Only the nearest neighbours are listed, so longer bonds may be left out.", "The remaining notes are on the crystal's structure and ground state.", "The gap in r²SCAN is typically 20 to 30% too narrow, by our tests."], "caution": "Some of these results are doubtful; see the notes after them.", "values": {"host_band_gap_eV": 3.54, "stable_charges": [1, 0, -2], "transition_levels": [{"charges": "+1/0", "above_valence_band_eV": 0.81, "below_conduction_band_eV": 2.73}, {"charges": "0/-2", "above_valence_band_eV": 2.8, "below_conduction_band_eV": 0.74}]}, "structure": {"cell": {"a": 4.148, "c": 21.564}, "sites": [["Ba", "2a", 0, 0, 0], ["Ba", "4e", 0, 0, 0.1853], ["Sn", "4e", 0, 0, 0.4038], ["O", "2b", 0, 0, 0.5], ["O", "4e", 0, 0, 0.3084], ["O", "8g", 0, 0.5, 0.0952]], "relaxed_in": "r²SCAN", "starting_structure": "a calculated one from the Open Quantum Materials Database"}, "ground_state": {"method": "r²SCAN", "program": "our DFT code", "energy_above_hull_meV_per_atom": 0, "magnetic_order": "none"}, "notes_on_the_results": {"notes": ["As the Fermi level rises through the gap, the defect's charge goes from +1 to 0, then −2. (+1/0) lies 0.81 eV above the valence-band top and 2.73 eV below the conduction-band bottom. (0/−2) lies 2.80 eV above the valence-band top and 0.74 eV below the conduction-band bottom. It takes more than one electron at once (negative U), and there the charge −1 lies 0.23 eV higher.", "Counting from the valence-band top, the study from r²SCAN's energies, in the same gap, has (+1/0) at 0.99 eV; (0/−2) at 2.78 eV.", "At a charge of −2, it has 4 Ba at 2.43 Å and 4 O at 2.79 Å. At a charge of 0, it has 1 O at 1.49 Å. At a charge of +1, with one unpaired electron and 87% of the atoms' spin on two O, it has 1 O at 1.36 Å.", "At a charge of +1, HSE06 leaves a force of 1.8 eV/Å, net of any in the perfect cell, on an atom, so that state might gain up to some tenths of an eV by relaxing.", "HSE06 often makes so wide a gap too narrow, by a few tenths of an eV or, in the widest, by over 2 eV, so levels may lie further from one edge or both than is given, and one just inside the true gap may be missed."], "on_the_method": {"known_error": "This sort of defect wasn't checked systematically, but donors' levels deeper than 0.1 eV were 0.3 eV from measured ones on average, and anion vacancies' 0.5 eV."}}, "run_times": {"this_property": ["Our DFT code, r²SCAN single point (12 atoms, 64 k-points): 6 s on 4 vCPUs (Intel Xeon 6975P-C).", "Our DFT code, HSE06 single point with band energies (12 atoms, 64 k-points, bands at 1 k-point): 16 min on 16 vCPUs (Intel Xeon).", "Our DFT code, r²SCAN single point with band energies (12 atoms, 147 k-points, bands at 4 k-points): 6 s on 4 vCPUs (AMD EPYC).", "Our DFT code, r²SCAN DFPT Γ-point phonons, permittivity and Born charges with their ground state (12 atoms, 100 k-points, further k-points of its own for the field's response): 27 s on 16 vCPUs (AMD EPYC).", "pydefect, finite-size charge corrections, 18 runs: 1 to 3 s each on 4 vCPUs, summing to 37 s.", "Its runs, timed or not, include those on the perfect crystal, and the semilocal search for the defect's structures."]}}